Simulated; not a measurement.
{"formula": "SrCa2Br6", "space_group": "C2/m", "property": "band gap", "method": {"name": "HSE06, without phonons or spin–orbit coupling, but for the values that name the coupling", "program": "dft"}, "values": {"band_gap_eV": 5.66, "gap_type": "direct", "valence_top_at": "Γ", "conduction_bottom_at": "Γ", "least_direct_gap_eV": 5.66, "band_gap_with_spin_orbit_eV": 5.58}, "structure": {"cell": {"a": 17.518, "b": 4.342, "c": 7.985, "beta": 95.13}, "sites": [["Sr", "2a", 0, 0, 0], ["Ca", "4i", 0.3318, 0, 0.6597], ["Br", "4i", 0.1724, 0, 0.0985], ["Br", "4i", 0.167, 0, 0.5847], ["Br", "4i", 0.4964, 0, 0.7364]], "relaxed_in": "r²SCAN+rVV10", "starting_structure": "a calculated one from the Alexandria database"}, "ground_state": {"method": "r²SCAN+rVV10", "program": "dft", "energy_above_hull_meV_per_atom": 25, "band_gap_eV": 4.94, "magnetic_order": "none"}, "notes_on_the_results": {"notes": ["The gap with spin–orbit coupling is HSE06's, less the 0.08 eV that the coupling takes from the gap in r²SCAN on this structure."], "on_the_method": {"known_error": "In our tests on ten ionic halides to which it gave 4 to 6 eV, HSE06 was 1.1 to 2.6 eV narrower than the measured band gap."}}, "run_times": {"this_property": ["HSE06 single point with band energies (9 atoms, 25 k-points, bands at 6 k-points): 12 s on 16 vCPUs (AMD EPYC).", "r²SCAN single point, 2 runs (9 atoms): 10 s (36 k-points) and 32 s (150 k-points) on 4 vCPUs (Intel Xeon).", "r²SCAN single point with band energies (9 atoms, 36 k-points, bands at 86 k-points): 6 s on 16 vCPUs (AMD EPYC).", "r²SCAN single point with band energies (9 atoms, 36 k-points, bands at 25 k-points): 11 s on 4 vCPUs (AMD EPYC).", "r²SCAN+SOC single point with band energies (9 atoms, 36 k-points, with a search for the band edges over many further k-points): 14 s on 16 vCPUs (AMD EPYC).", "Together these used 12 vCPU-minutes.", "Of these, the runs added for a study of the band edges with spin–orbit coupling (methods run: r²SCAN, r²SCAN+SOC) used 8.9 vCPU-minutes.", "A calculation may also rest on runs that weren't added for it."]}}